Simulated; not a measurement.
{"formula": "NaSr3Gd(PO4)3F", "space_group": "P-3", "property": "infrared spectrum", "method": {"name": "r²SCAN, from the harmonic vibrations at Γ and the Born charges, with those charges from Berry phases, and with the electronic permittivity in HSE06", "program": "dft", "known_error": "In our tests of r²SCAN on 200 measured infrared and Raman lines of 41 crystals, half of the frequencies were within 1.6% and nine in ten within 7%, soft ones worst, but no intensity was compared with a measurement; none of those tests was on a magnet."}, "notes": ["In our tests HSE06's electronic permittivity was 5% below the measured one in MnO, and 7 to 25% below PBEsol+U's in four oxides.", "By symmetry, the optical modes are 21Ag + 21Eg, seen in Raman spectra alone; and 20Au + 20Eu, seen in infrared spectra alone.", "Only a few kinds of bond are examined in naming a mode's motion, so it may also stretch others.", "The lines are at their harmonic, transverse frequencies. Stability away from Γ wasn't calculated. Intensities are areas, averaged over directions and for a mole of the formula as it's written. A relative one has the largest as 100, and is null where symmetry forbids the line. Brackets give the direction of the field that is absorbed. Only the main shares of the kinetic energy are given.", "The remaining notes are on the crystal's structure and ground state.", "The gap in r²SCAN is typically 20 to 30% too narrow, by our tests.", "r²SCAN can choose the wrong magnetic order, or give one to a crystal that really has none."], "caution": "The crystal's structure or ground state is in some doubt; see the notes after the results.", "structure": {"cell": {"a": 9.553, "c": 7.138}, "sites": [["Na", "2d", "1/3", "2/3", 0.0237], ["Sr", "6g", 0.022, 0.2593, 0.2397], ["Gd", "2d", "1/3", "2/3", 0.5239], ["P", "6g", 0.0308, 0.4058, 0.7413], ["O", "6g", 0.0463, 0.3032, 0.8962], ["O", "6g", 0.1058, 0.3799, 0.5608], ["O", "6g", 0.1309, 0.5889, 0.7797], ["O", "6g", 0.1494, 0.6481, 0.2828], ["F", "2c", 0, 0, 0.2893]], "relaxed_in": "r²SCAN", "starting_structure": "a calculated one from the Materials Project"}, "values": {"infrared_active_lines": 40, "strongest_line_cm-1": 1037, "its_intensity_km_per_mol": 2525, "total_intensity_km_per_mol": 11868, "highest_polar_longitudinal_frequency_cm-1": 1136, "lines": [{"frequency_cm-1": 61, "symmetry": "Eg", "relative_intensity": null, "raman_active": true, "kinetic_energy": "Sr 60%, O 24%"}, {"frequency_cm-1": 80, "symmetry": "Au (∥ c)", "relative_intensity": 1, "raman_active": false, "kinetic_energy": "F 81%"}, {"frequency_cm-1": 84, "symmetry": "Eu (⊥ c)", "relative_intensity": 5, "raman_active": false, "kinetic_energy": "Sr 40%, O 39%"}, {"frequency_cm-1": 86, "symmetry": "Ag", "relative_intensity": null, "raman_active": true, "kinetic_energy": "Gd 47%, O 30%"}, {"frequency_cm-1": 87, "symmetry": "Eg", "relative_intensity": null, "raman_active": true, "kinetic_energy": "Sr 47%, Gd 29%, O 20%"}, {"frequency_cm-1": 101, "symmetry": "Ag", "relative_intensity": null, "raman_active": true, "kinetic_energy": "Sr 77%"}, {"frequency_cm-1": 106, "symmetry": "Eu (⊥ c)", "relative_intensity": 1, "raman_active": false, "kinetic_energy": "Sr 68%"}, {"frequency_cm-1": 106, "symmetry": "Eg", "relative_intensity": null, "raman_active": true, "kinetic_energy": "Sr 50%, Gd 21%, O 17%"}, {"frequency_cm-1": 116, "symmetry": "Eg", "relative_intensity": null, "raman_active": true, "kinetic_energy": "Sr 49%, O 22%, Na 19%"}, {"frequency_cm-1": 119, "symmetry": "Au (∥ c)", "relative_intensity": 0, "raman_active": false, "kinetic_energy": "O 56%, Sr 17%"}, {"frequency_cm-1": 122, "symmetry": "Au (∥ c)", "relative_intensity": 0, "raman_active": false, "kinetic_energy": "Sr 84%"}, {"frequency_cm-1": 128, "symmetry": "Eu (⊥ c)", "relative_intensity": 2, "raman_active": false, "kinetic_energy": "Na 40%, Sr 25%, Gd 17%"}, {"frequency_cm-1": 129, "symmetry": "Ag", "relative_intensity": null, "raman_active": true, "kinetic_energy": "Sr 64%, O 20%"}, {"frequency_cm-1": 129, "symmetry": "Au (∥ c)", "relative_intensity": 0, "raman_active": false, "kinetic_energy": "Sr 46%, Gd 26%"}, {"frequency_cm-1": 141, "symmetry": "Ag", "relative_intensity": null, "raman_active": true, "kinetic_energy": "F 32%, O 32%, Sr 19%"}, {"frequency_cm-1": 147, "symmetry": "Eu (⊥ c)", "relative_intensity": 4, "raman_active": false, "kinetic_energy": "Sr 50%, O 22%"}, {"frequency_cm-1": 150, "symmetry": "Eg", "relative_intensity": null, "raman_active": true, "kinetic_energy": "O 46%, Na 33%"}, {"frequency_cm-1": 154, "symmetry": "Au (∥ c)", "relative_intensity": 0, "raman_active": false, "kinetic_energy": "Sr 72%, O 21%"}, {"frequency_cm-1": 162, "symmetry": "Ag", "relative_intensity": null, "raman_active": true, "kinetic_energy": "O 48%, Sr 30%"}, {"frequency_cm-1": 163, "symmetry": "Eg", "relative_intensity": null, "raman_active": true, "kinetic_energy": "O 44%, Na 21%, Sr 16%"}, {"frequency_cm-1": 165, "symmetry": "Eu (⊥ c)", "relative_intensity": 28, "raman_active": false, "kinetic_energy": "O 45%, Gd 20%, Na 18%"}, {"frequency_cm-1": 172, "symmetry": "Au (∥ c)", "relative_intensity": 1, "raman_active": false, "kinetic_energy": "O 80%", "motion": "turns PO₄ groups"}, {"frequency_cm-1": 179, "symmetry": "Ag", "relative_intensity": null, "raman_active": true, "kinetic_energy": "O 77%", "motion": "turns PO₄ groups"}, {"frequency_cm-1": 179, "symmetry": "Eu (⊥ c)", "relative_intensity": 10, "raman_active": false, "kinetic_energy": "O 59%"}, {"frequency_cm-1": 182, "symmetry": "Eg", "relative_intensity": null, "raman_active": true, "kinetic_energy": "O 64%, P 16%"}, {"frequency_cm-1": 182, "symmetry": "Ag", "relative_intensity": null, "raman_active": true, "kinetic_energy": "O 59%, P 21%", "motion": "shifts PO₄ groups"}, {"frequency_cm-1": 193, "symmetry": "Eg", "relative_intensity": null, "raman_active": true, "kinetic_energy": "O 77%, Sr 16%", "motion": "turns PO₄ groups"}, {"frequency_cm-1": 194, "symmetry": "Eu (⊥ c)", "relative_intensity": 10, "raman_active": false, "kinetic_energy": "O 65%"}, {"frequency_cm-1": 199, "symmetry": "Ag", "relative_intensity": null, "raman_active": true, "kinetic_energy": "Na 49%, Sr 25%"}, {"frequency_cm-1": 205, "symmetry": "Ag", "relative_intensity": null, "raman_active": true, "kinetic_energy": "F 38%, O 34%, P 17%"}, {"frequency_cm-1": 206, "symmetry": "Au (∥ c)", "relative_intensity": 18, "raman_active": false, "kinetic_energy": "O 48%, Na 21%, P 15%"}, {"frequency_cm-1": 206, "symmetry": "Eg", "relative_intensity": null, "raman_active": true, "kinetic_energy": "O 50%, Gd 19%"}, {"frequency_cm-1": 215, "symmetry": "Au (∥ c)", "relative_intensity": 9, "raman_active": false, "kinetic_energy": "O 54%, P 19%"}, {"frequency_cm-1": 217, "symmetry": "Eu (⊥ c)", "relative_intensity": 2, "raman_active": false, "kinetic_energy": "O 67%, P 18%"}, {"frequency_cm-1": 221, "symmetry": "Eg", "relative_intensity": null, "raman_active": true, "kinetic_energy": "O 62%, P 21%", "motion": "shifts PO₄ groups"}, {"frequency_cm-1": 226, "symmetry": "Au (∥ c)", "relative_intensity": 0, "raman_active": false, "kinetic_energy": "Na 59%, O 18%"}, {"frequency_cm-1": 226, "symmetry": "Ag", "relative_intensity": null, "raman_active": true, "kinetic_energy": "Na 37%, O 34%, Sr 18%"}, {"frequency_cm-1": 238, "symmetry": "Au (∥ c)", "relative_intensity": 1, "raman_active": false, "kinetic_energy": "O 88%", "motion": "turns PO₄ groups"}, {"frequency_cm-1": 241, "symmetry": "Eu (⊥ c)", "relative_intensity": 3, "raman_active": false, "kinetic_energy": "O 77%, Sr 16%", "motion": "turns PO₄ groups"}, {"frequency_cm-1": 248, "symmetry": "Eu (⊥ c)", "relative_intensity": 10, "raman_active": false, "kinetic_energy": "O 80%", "motion": "turns PO₄ groups"}, {"frequency_cm-1": 250, "symmetry": "Ag", "relative_intensity": null, "raman_active": true, "kinetic_energy": "O 52%, Sr 21%"}, {"frequency_cm-1": 253, "symmetry": "Eg", "relative_intensity": null, "raman_active": true, "kinetic_energy": "O 72%"}, {"frequency_cm-1": 262, "symmetry": "Ag", "relative_intensity": null, "raman_active": true, "kinetic_energy": "O 86%", "motion": "turns PO₄ groups"}, {"frequency_cm-1": 268, "symmetry": "Au (∥ c)", "relative_intensity": 1, "raman_active": false, "kinetic_energy": "O 77%, P 17%"}, {"frequency_cm-1": 306, "symmetry": "Eg", "relative_intensity": null, "raman_active": true, "kinetic_energy": "F 85%"}, {"frequency_cm-1": 315, "symmetry": "Eu (⊥ c)", "relative_intensity": 13, "raman_active": false, "kinetic_energy": "F 87%"}, {"frequency_cm-1": 403, "symmetry": "Eg", "relative_intensity": null, "raman_active": true, "kinetic_energy": "O 99%", "motion": "bends PO₄ groups"}, {"frequency_cm-1": 404, "symmetry": "Ag", "relative_intensity": null, "raman_active": true, "kinetic_energy": "O 99%", "motion": "bends PO₄ groups"}, {"frequency_cm-1": 405, "symmetry": "Eu (⊥ c)", "relative_intensity": 2, "raman_active": false, "kinetic_energy": "O 99%", "motion": "bends PO₄ groups"}, {"frequency_cm-1": 445, "symmetry": "Au (∥ c)", "relative_intensity": 0, "raman_active": false, "kinetic_energy": "O 99%", "motion": "bends PO₄ groups"}, {"frequency_cm-1": 446, "symmetry": "Eg", "relative_intensity": null, "raman_active": true, "kinetic_energy": "O 99%", "motion": "bends PO₄ groups"}, {"frequency_cm-1": 449, "symmetry": "Ag", "relative_intensity": null, "raman_active": true, "kinetic_energy": "O 97%", "motion": "bends PO₄ groups"}, {"frequency_cm-1": 457, "symmetry": "Eu (⊥ c)", "relative_intensity": 0, "raman_active": false, "kinetic_energy": "O 99%", "motion": "bends PO₄ groups"}, {"frequency_cm-1": 476, "symmetry": "Au (∥ c)", "relative_intensity": 0, "raman_active": false, "kinetic_energy": "O 96%", "motion": "bends PO₄ groups"}, {"frequency_cm-1": 534, "symmetry": "Eu (⊥ c)", "relative_intensity": 2, "raman_active": false, "kinetic_energy": "O 75%, P 24%", "motion": "bends PO₄ groups"}, {"frequency_cm-1": 535, "symmetry": "Au (∥ c)", "relative_intensity": 13, "raman_active": false, "kinetic_energy": "O 75%, P 25%", "motion": "bends PO₄ groups"}, {"frequency_cm-1": 555, "symmetry": "Ag", "relative_intensity": null, "raman_active": true, "kinetic_energy": "O 79%, P 20%", "motion": "bends PO₄ groups"}, {"frequency_cm-1": 556, "symmetry": "Eg", "relative_intensity": null, "raman_active": true, "kinetic_energy": "O 77%, P 22%", "motion": "bends PO₄ groups"}, {"frequency_cm-1": 570, "symmetry": "Eu (⊥ c)", "relative_intensity": 14, "raman_active": false, "kinetic_energy": "O 76%, P 23%", "motion": "bends PO₄ groups"}, {"frequency_cm-1": 573, "symmetry": "Au (∥ c)", "relative_intensity": 0, "raman_active": false, "kinetic_energy": "O 74%, P 26%", "motion": "bends PO₄ groups"}, {"frequency_cm-1": 580, "symmetry": "Eg", "relative_intensity": null, "raman_active": true, "kinetic_energy": "O 75%, P 24%", "motion": "bends PO₄ groups"}, {"frequency_cm-1": 581, "symmetry": "Ag", "relative_intensity": null, "raman_active": true, "kinetic_energy": "O 77%, P 22%", "motion": "bends PO₄ groups"}, {"frequency_cm-1": 595, "symmetry": "Eu (⊥ c)", "relative_intensity": 18, "raman_active": false, "kinetic_energy": "O 74%, P 26%", "motion": "bends PO₄ groups"}, {"frequency_cm-1": 605, "symmetry": "Eg", "relative_intensity": null, "raman_active": true, "kinetic_energy": "O 76%, P 23%", "motion": "bends PO₄ groups"}, {"frequency_cm-1": 606, "symmetry": "Au (∥ c)", "relative_intensity": 4, "raman_active": false, "kinetic_energy": "O 80%, P 19%", "motion": "bends PO₄ groups"}, {"frequency_cm-1": 616, "symmetry": "Ag", "relative_intensity": null, "raman_active": true, "kinetic_energy": "O 77%, P 22%", "motion": "bends PO₄ groups"}, {"frequency_cm-1": 951, "symmetry": "Eu (⊥ c)", "relative_intensity": 1, "raman_active": false, "kinetic_energy": "O 99%", "motion": "stretches P–O symmetrically"}, {"frequency_cm-1": 952, "symmetry": "Au (∥ c)", "relative_intensity": 3, "raman_active": false, "kinetic_energy": "O 99%", "motion": "stretches P–O symmetrically"}, {"frequency_cm-1": 952, "symmetry": "Eg", "relative_intensity": null, "raman_active": true, "kinetic_energy": "O 98%", "motion": "stretches P–O symmetrically"}, {"frequency_cm-1": 954, "symmetry": "Ag", "relative_intensity": null, "raman_active": true, "kinetic_energy": "O 99%", "motion": "stretches P–O symmetrically"}, {"frequency_cm-1": 998, "symmetry": "Au (∥ c)", "relative_intensity": 72, "raman_active": false, "kinetic_energy": "O 60%, P 40%", "motion": "stretches P–O antisymmetrically"}, {"frequency_cm-1": 1005, "symmetry": "Eg", "relative_intensity": null, "raman_active": true, "kinetic_energy": "O 59%, P 41%", "motion": "stretches P–O antisymmetrically"}, {"frequency_cm-1": 1007, "symmetry": "Eu (⊥ c)", "relative_intensity": 58, "raman_active": false, "kinetic_energy": "O 59%, P 40%", "motion": "stretches P–O antisymmetrically"}, {"frequency_cm-1": 1015, "symmetry": "Ag", "relative_intensity": null, "raman_active": true, "kinetic_energy": "O 58%, P 42%", "motion": "stretches P–O antisymmetrically"}, {"frequency_cm-1": 1032, "symmetry": "Eg", "relative_intensity": null, "raman_active": true, "kinetic_energy": "O 57%, P 43%", "motion": "stretches P–O antisymmetrically"}, {"frequency_cm-1": 1037, "symmetry": "Eu (⊥ c)", "relative_intensity": 100, "raman_active": false, "kinetic_energy": "O 57%, P 43%", "motion": "stretches P–O antisymmetrically"}, {"frequency_cm-1": 1057, "symmetry": "Au (∥ c)", "relative_intensity": 21, "raman_active": false, "kinetic_energy": "O 57%, P 43%", "motion": "stretches P–O antisymmetrically"}, {"frequency_cm-1": 1059, "symmetry": "Eg", "relative_intensity": null, "raman_active": true, "kinetic_energy": "O 56%, P 44%", "motion": "stretches P–O antisymmetrically"}, {"frequency_cm-1": 1063, "symmetry": "Ag", "relative_intensity": null, "raman_active": true, "kinetic_energy": "O 57%, P 43%", "motion": "stretches P–O antisymmetrically"}, {"frequency_cm-1": 1092, "symmetry": "Eu (⊥ c)", "relative_intensity": 40, "raman_active": false, "kinetic_energy": "O 56%, P 44%", "motion": "stretches P–O antisymmetrically"}, {"frequency_cm-1": 1098, "symmetry": "Ag", "relative_intensity": null, "raman_active": true, "kinetic_energy": "O 57%, P 42%", "motion": "stretches P–O antisymmetrically"}, {"frequency_cm-1": 1131, "symmetry": "Au (∥ c)", "relative_intensity": 0, "raman_active": false, "kinetic_energy": "O 57%, P 43%", "motion": "stretches P–O antisymmetrically"}]}, "ground_state": {"method": "r²SCAN", "program": "dft", "energy_above_hull_meV_per_atom": 0, "magnetic_order": "ferromagnetic", "kind_of_order_is_decided_in_this_method": false}, "notes_on_the_results": {"notes": ["The Born charges, as means over directions and each element's atoms, are 1.15 for Na, 2.52 for Sr, 3.74 for Gd, 3.28 for P, −1.75 for O and −1.30 for F. A line's dipole needn't follow from the mean Born charges, since their principal values run from −2.89 to −1.14 for O and from −1.57 to −0.75 for F.", "The remaining notes are on the crystal's structure and ground state.", "The magnetic order is undecided, since the lowest states are too close to rank with confidence."]}, "run_times": {"this_property": ["r²SCAN finite-difference Γ-point phonons with their ground state (42 atoms, 24 k-points, spin-polarised): 15 min on 16 vCPUs (AMD EPYC).", "r²SCAN single point with Berry-phase polarisation, 43 runs (42 atoms, 36 k-points, spin-polarised): 20 to 63 s each on 16 vCPUs (AMD EPYC), summing to 35 min.", "HSE06 single point (42 atoms, 9 k-points, spin-polarised): 46 s on 16 vCPUs (AMD EPYC).", "HSE06 DFPT permittivity and Born charges with their ground state (42 atoms, 9 k-points, further k-points of its own for the field's response, spin-polarised): 6.8 min on 32 vCPUs (AMD EPYC).", "Together these used 17 vCPU-hours."]}}